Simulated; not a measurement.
{"molecule": "MnCl(CO)3", "what": "How tricarbonylchloromanganese ionises, takes up an electron and breaks into ions, in the gas", "formula": "C3ClMnO3", "ligands": {"CO": "carbonyl"}, "about": "Each species is calculated as one molecule in vacuum, in its lowest form found. Molecules are chosen to fill series, and some have never been made.", "series": ["The ions of MCl(CO)3, in the gas", "The ions of Mn(CO)3X, in the gas", "The ions of MnCl(CO)ₙ, in the gas", "Ions by the loss of Cl from MCl(CO)3, in the gas", "Ions by the loss of X from Mn(CO)3X, in the gas", "Ions by the loss of Cl from MnCl(CO)ₙ, in the gas", "Ions by the loss of CO from MCl(CO)3, in the gas", "Ions by the loss of CO from Mn(CO)3X, in the gas", "Ions by the loss of CO from MnCl(CO)ₙ, in the gas"], "method": {"program": "PySCF 2.15.1, with density fitting. Our own code converges most of its orbitals, by direct minimisation, moves the atoms, and does some of its sums in a faster order.", "structures": "Relaxed in ωB97X-D3(BJ) and def2-TZVP (def2-SVP on C and H past 12 atoms), with core potentials beyond Kr, and with diffuse s and p functions for an anion. Differences of its forces gave the harmonic vibrations. Hirshfeld's charges and spins rest on spherical, spin-restricted Hartree–Fock atoms in their ground configurations, with fractional fillings.", "search": "A neutral's shapes, conformers and spins were searched with the learned potential OrbMol-v2, and then with DFT. Each ion was relaxed in its likely spins, first in def2-SVP, from the neutral's structure, from forms that the potential proposed and, with up to 8 atoms, from stretched and bent ones. It's the lowest form that any start reached, even if its bonds changed. Other isomers weren't searched for, and may lie lower.", "energies": "Differences of single points on those structures, with all electrons and scalar relativity (X2C), in x2c-TZVPPall with diffuse s, p and d functions (on H, x2c-TZVPall with a diffuse s). Each electronic state is the lowest found in ωB97X-D3(BJ), and the other methods start from it. Open shells are unrestricted, and so is a singlet where that was found to lower it. The main method is ωB97M-V, whose VV10 term is added after convergence, and B2GP-PLYP is a double hybrid. Each species has the spin that is lowest in ωB97M-V, unless all three other functionals put another lower. PBE0, and r²SCAN more so, tend to spread a hole or an extra electron too widely, which makes such ions too stable. An anion counts only if it holds its electron, in ωB97M-V and at its own structure, since the energy of one that doesn't depends on the basis.", "CCSD(T)": "On BHandHLYP's determinant of the same state, in x2c-QZVPPall with diffuse s to f functions (on H, x2c-TZVPPall with diffuse s and p). The empty orbitals are cut to the natural ones with fillings over about 10⁻⁴, and MP2 adds the rest. The valence is correlated, with the outer core of groups 1 to 12 and the filled d shell of groups 13 and 14. It isn't extrapolated to a complete basis.", "shared_terms": "Every method's value includes the same spin–orbit shift, from two-component X2C with Boettger's screening, in a split-valence basis, with 30% exact and 70% non-collinear Slater exchange, whose spin part is scaled where a transition metal's spin would otherwise change. In tests that scaling itself lowered a state by up to 0.14 eV (2% of an ionisation energy), and which states had it isn't recorded. The shift can also miss much of a degenerate level's lowering, which matters most in small radicals of heavy metals. Adiabatic values and thresholds are for 0 K, with the same unscaled zero-point energies. Vertical ones have none. An affinity is positive where the anion lies below the neutral.", "neutrals_whose_search_was_refined_in_PBE0-D3(BJ)_in_dft": ["Mn(CO)3", "CO"]}, "checks_against_measurements": ["On 24 measured vertical ionisation energies of transition metals' compounds (d⁰ and d¹⁰ halides and oxides, metallocenes and two carbonyls), ωB97M-V is off by a mean of 0.22 eV (2.3%), which passes the limit of 5% that was set beforehand, as do its trends. It had no case like this one, so this counts as unchecked.", "On 23 measured adiabatic ionisation energies of transition metals' compounds (small oxides, carbonyls, Cp compounds and three monofluorides), ωB97M-V is off by a mean of 0.22 eV (2.9%), which passes the limit of 5% that was set beforehand, as do its trends. It had no case like this one, so this counts as unchecked.", "On 36 measured adiabatic electron affinities of transition metals' compounds (mostly oxides and carbonyls, with only two halides), ωB97M-V is off by a mean of 0.20 eV (9.8%), which passes the limit of 12% that was set beforehand, as do its trends. It had no case like this one, so this counts as unchecked.", "On 14 measured vertical detachment energies (two thirds of them of metal halides' closed-shell anions), ωB97M-V is off by a mean of 0.13 eV (2.7%), but that is too few to judge. It gave no value for 1 more. Its mean signed error is -2.0%, and its largest is 0.22 eV. Its differences between related molecules are 17% off, and 5 of the 5 that are clearly not zero have the right sign. The other methods' mean errors are PBE0-D3(BJ) 11.1% on 14, r²SCAN-D4 15.0% on 14, B2GP-PLYP-D3(BJ) 5.4% on 14, CCSD(T) 1.2% on 14.", "On 16 measured thresholds of dissociative ionisation (of halomethanes, three hydrides and three carbonyls), ωB97M-V is off by a mean of 0.25 eV (2.1%), which passes the limit of 3% that was set beforehand, as do its trends. It had no case like this one, so this counts as unchecked.", "Vertical affinities and the other thresholds have no check of their own."], "check_of_the_search": "120 of these molecules, of up to 25 atoms, were drawn at random and calculated again from other starts, with twice the search. Of 63 main-group ones, 59 kept their ionisation energies and adiabatic affinity within 0.05 eV (about 0.5% of an ionisation energy), and in 1 a value changed by over 0.2 eV or only one search found the ion. Of 57 with a transition metal, 54 kept their ionisation energies and adiabatic affinity within 0.05 eV (about 0.5% of an ionisation energy), and in none a value changed by over 0.2 eV or only one search found the ion.", "check_in_a_second_code": "Psi4 1.11 repeated ωB97M-V's single points for 56 small molecules drawn at random, from its own first guess and with no search for the electronic state. Of 99 adiabatic ionisation energies and affinities, 88 agree within 0.02 eV (about 0.2% of an ionisation energy, or 1% of an affinity), and 9 differ by over 0.1 eV. In 8 of those Psi4's total energies are the higher, as they would be if it stopped in a higher state. The median difference is 0.3 meV. ", "doubts": ["Some of these results are doubtful; see the notes after them."], "ionisation": {"vertical_ionisation_energy": {"eV": {"ωB97M-V": 9.24, "PBE0-D3(BJ)": 9.3, "r²SCAN-D4": 9.39, "B2GP-PLYP-D3(BJ)": 10.08, "CCSD(T)": 9.49}, "agreement": "They agree on its sign, and span 0.84 eV (9% of ωB97M-V's).", "of_which_eV": {"spin–orbit": 0.0}}, "adiabatic_ionisation_energy": {"eV": {"ωB97M-V": 6.77, "PBE0-D3(BJ)": 7.18, "r²SCAN-D4": 8.36, "B2GP-PLYP-D3(BJ)": 7.71, "CCSD(T)": 7.26}, "agreement": "They agree on its sign, and span 1.59 eV (23% of ωB97M-V's).", "of_which_eV": {"zero-point": -0.13, "spin–orbit": 0.0}}, "the_ion's_relaxation_from_the_neutral's_structure_in_ωB97M-V_eV": -2.34, "the_orbital_that_is_emptied_in_ωB97M-V": {"percent_on": {"Mn 3d": 60, "O 2p": 14, "C 2p": 11, "Cl 3p": 9}, "rms_radius_Å": 1.6, "without_that_electron_it_is_a": "doublet"}}, "attachment": {"vertical_electron_affinity": {"eV": {"ωB97M-V": 1.58, "PBE0-D3(BJ)": 1.85, "r²SCAN-D4": 1.89, "B2GP-PLYP-D3(BJ)": 1.07, "CCSD(T)": 1.71}, "agreement": "They agree on its sign, and span 0.82 eV (52% of ωB97M-V's).", "of_which_eV": {"spin–orbit": 0.02}}, "adiabatic_electron_affinity": {"eV": {"ωB97M-V": 1.88, "PBE0-D3(BJ)": 2.16, "r²SCAN-D4": 2.29, "B2GP-PLYP-D3(BJ)": 1.34, "CCSD(T)": 2.07}, "agreement": "They agree on its sign, and span 0.95 eV (51% of ωB97M-V's).", "of_which_eV": {"zero-point": 0.04, "spin–orbit": 0.0}}, "anion's_vertical_detachment_energy": {"eV": {"ωB97M-V": 2.21, "PBE0-D3(BJ)": 2.47, "r²SCAN-D4": 2.52, "B2GP-PLYP-D3(BJ)": 1.59, "CCSD(T)": 2.34}, "agreement": "They agree on its sign, and span 0.93 eV (42% of ωB97M-V's).", "of_which_eV": {"spin–orbit": 0.0}}, "the_ion's_relaxation_from_the_neutral's_structure_in_ωB97M-V_eV": -0.27, "the_extra_electron's_orbital_in_the_relaxed_anion_in_ωB97M-V": {"percent_on": {"Mn 3d": 62, "C 2p": 14, "C 2s": 8, "O 2p": 6, "Cl 3p": 5, "beyond the free atoms' filled and partly filled shells": 4}, "rms_radius_Å": 1.5, "without_that_electron_it_is_a": "singlet"}}, "breaking": {"a_threshold_is": "The least energy that an electron has to bring, for two parts at rest in their lowest forms. An ion can appear later than that, since no barrier or rate of breaking is calculated, and attachment happens only at the molecule's resonances, which aren't calculated either. A negative threshold means that the step gives out energy. To break a bond into neutrals or an ion pair, an electron usually has to excite the molecule first, which can take several eV more than the energy given. Only the breaks that are listed were calculated, and another, such as one within a ligand or the loss of H2 or HX, may need less.", "breaks": [{"parts": [{"species": "Mn(CO)3", "name": "tricarbonylmanganese", "spins": {"Mn(CO)3": "quartet", "Mn(CO)3⁺": "quintet", "Mn(CO)3⁻": "triplet"}, "in_ωB97M-V_eV": {"adiabatic ionisation energy": 6.24, "adiabatic electron affinity": 1.1}}, {"species": "Cl", "name": "chlorine atom", "spins": {"Cl": "doublet", "Cl⁺": "triplet", "Cl⁻": "singlet"}, "in_ωB97M-V_eV": {"adiabatic ionisation energy": 12.99, "adiabatic electron affinity": 3.59}}], "thresholds": [{"bond dissociation energy at 0 K": "MnCl(CO)3 → Mn(CO)3 + Cl", "eV": {"ωB97M-V": 4.2, "PBE0-D3(BJ)": 3.93, "r²SCAN-D4": 4.36, "B2GP-PLYP-D3(BJ)": 4.95, "CCSD(T)": 4.56}, "agreement": "They agree on its sign, and span 1.02 eV (24% of ωB97M-V's).", "of_which_eV": {"zero-point": -0.11, "spin–orbit": -0.04}}, {"dissociative ionisation": "e⁻ + MnCl(CO)3 → Mn(CO)3⁺ + Cl + 2 e⁻", "eV": {"ωB97M-V": 10.44, "PBE0-D3(BJ)": 10.61, "r²SCAN-D4": 11.66, "B2GP-PLYP-D3(BJ)": 11.41, "CCSD(T)": 11.12}, "agreement": "They agree on its sign, and span 1.22 eV (12% of ωB97M-V's).", "of_which_eV": {"zero-point": -0.14, "spin–orbit": -0.04}, "dissociation_energy_of_MnCl(CO)3⁺_into_these_in_ωB97M-V_eV": 3.67}, {"dissociative ionisation": "e⁻ + MnCl(CO)3 → Mn(CO)3 + Cl⁺ + 2 e⁻", "eV": {"ωB97M-V": 17.19, "PBE0-D3(BJ)": 16.9, "r²SCAN-D4": 17.39, "B2GP-PLYP-D3(BJ)": 17.83, "CCSD(T)": 17.47}, "agreement": "They agree on its sign, and span 0.93 eV (5% of ωB97M-V's).", "of_which_eV": {"zero-point": -0.11, "spin–orbit": -0.01}, "dissociation_energy_of_MnCl(CO)3⁺_into_these_in_ωB97M-V_eV": 10.42}, {"dissociative attachment": "e⁻ + MnCl(CO)3 → Mn(CO)3⁻ + Cl", "eV": {"ωB97M-V": 3.11, "PBE0-D3(BJ)": 2.57, "r²SCAN-D4": 2.69, "B2GP-PLYP-D3(BJ)": 4.31, "CCSD(T)": 3.24}, "agreement": "They agree on its sign, and span 1.74 eV (56% of ωB97M-V's).", "of_which_eV": {"zero-point": -0.11, "spin–orbit": -0.04}, "dissociation_energy_of_MnCl(CO)3⁻_into_these_in_ωB97M-V_eV": 4.98}, {"dissociative attachment": "e⁻ + MnCl(CO)3 → Mn(CO)3 + Cl⁻", "eV": {"ωB97M-V": 0.62, "PBE0-D3(BJ)": 0.41, "r²SCAN-D4": 0.79, "B2GP-PLYP-D3(BJ)": 1.44, "CCSD(T)": 1.04}, "agreement": "They agree on its sign, and span 1.03 eV (166% of ωB97M-V's).", "of_which_eV": {"zero-point": -0.11, "spin–orbit": 0.0}, "dissociation_energy_of_MnCl(CO)3⁻_into_these_in_ωB97M-V_eV": 2.5}, {"ion pair": "e⁻ + MnCl(CO)3 → Mn(CO)3⁺ + Cl⁻ + e⁻", "eV": {"ωB97M-V": 6.86, "PBE0-D3(BJ)": 7.09, "r²SCAN-D4": 8.09, "B2GP-PLYP-D3(BJ)": 7.9, "CCSD(T)": 7.59}, "agreement": "They agree on its sign, and span 1.23 eV (18% of ωB97M-V's).", "of_which_eV": {"zero-point": -0.14, "spin–orbit": 0.0}}]}, {"parts": [{"species": "MnCl(CO)2", "name": "dicarbonylchloromanganese", "spins": {"MnCl(CO)2": "quintet", "MnCl(CO)2⁺": "sextet", "MnCl(CO)2⁻": "quartet"}, "in_ωB97M-V_eV": {"adiabatic ionisation energy": 6.92, "adiabatic electron affinity": 1.57}}, {"species": "CO", "name": "carbon monoxide", "spins": {"CO": "singlet", "CO⁺": "doublet"}, "in_ωB97M-V_eV": {"adiabatic ionisation energy": 14.21}, "notes": ["No form of CO⁻ was found that holds its electron and lies less than 1 eV above CO, in ωB97X-D3(BJ) and without zero-point energy."]}], "thresholds": [{"bond dissociation energy at 0 K": "MnCl(CO)3 → MnCl(CO)2 + CO", "eV": {"ωB97M-V": 0.58, "PBE0-D3(BJ)": 0.77, "r²SCAN-D4": 1.68, "B2GP-PLYP-D3(BJ)": 1.79, "CCSD(T)": 1.26}, "agreement": "They agree on its sign, and span 1.21 eV (209% of ωB97M-V's).", "of_which_eV": {"zero-point": -0.18, "spin–orbit": 0.0}}, {"dissociative ionisation": "e⁻ + MnCl(CO)3 → MnCl(CO)2⁺ + CO + 2 e⁻", "eV": {"ωB97M-V": 7.51, "PBE0-D3(BJ)": 7.95, "r²SCAN-D4": 9.17, "B2GP-PLYP-D3(BJ)": 8.47, "CCSD(T)": 8.03}, "agreement": "They agree on its sign, and span 1.66 eV (22% of ωB97M-V's).", "of_which_eV": {"zero-point": -0.18, "spin–orbit": 0.0}, "dissociation_energy_of_MnCl(CO)3⁺_into_these_in_ωB97M-V_eV": 0.74}, {"dissociative ionisation": "e⁻ + MnCl(CO)3 → MnCl(CO)2 + CO⁺ + 2 e⁻", "eV": {"ωB97M-V": 14.8, "PBE0-D3(BJ)": 14.74, "r²SCAN-D4": 15.51, "B2GP-PLYP-D3(BJ)": 15.82, "CCSD(T)": 15.25}, "agreement": "They agree on its sign, and span 1.08 eV (7% of ωB97M-V's).", "of_which_eV": {"zero-point": -0.17, "spin–orbit": 0.0}, "dissociation_energy_of_MnCl(CO)3⁺_into_these_in_ωB97M-V_eV": 8.03}, {"dissociative attachment": "e⁻ + MnCl(CO)3 → MnCl(CO)2⁻ + CO", "eV": {"ωB97M-V": -0.99, "PBE0-D3(BJ)": -1.0, "r²SCAN-D4": -0.38, "B2GP-PLYP-D3(BJ)": 0.25, "CCSD(T)": -0.47}, "agreement": "They disagree on its sign, and span 1.25 eV (126% of ωB97M-V's).", "of_which_eV": {"zero-point": -0.18, "spin–orbit": 0.0}, "dissociation_energy_of_MnCl(CO)3⁻_into_these_in_ωB97M-V_eV": 0.89}, {"ion pair": "e⁻ + MnCl(CO)3 → MnCl(CO)2⁻ + CO⁺ + e⁻", "eV": {"ωB97M-V": 13.22, "PBE0-D3(BJ)": 12.98, "r²SCAN-D4": 13.45, "B2GP-PLYP-D3(BJ)": 14.28, "CCSD(T)": 13.53}, "agreement": "They agree on its sign, and span 1.30 eV (10% of ωB97M-V's).", "of_which_eV": {"zero-point": -0.17, "spin–orbit": 0.0}}]}], "notes": ["In ωB97M-V the lowest dissociative ionisation here is e⁻ + MnCl(CO)3 → MnCl(CO)2⁺ + CO + 2 e⁻, at 7.51 eV. It's the lowest in the other methods too.", "In ωB97M-V the lowest dissociative attachment here is e⁻ + MnCl(CO)3 → MnCl(CO)2⁻ + CO, at -0.99 eV. It's the lowest in the other methods too."]}, "structures": [{"species": "MnCl(CO)3", "spin": "singlet", "spins_relaxed": ["singlet", "triplet", "quintet"], "electronic_energies_of_other_low_spins_over_this_one_eV": {"quintet": {"ωB97M-V": 0.25, "PBE0-D3(BJ)": 0.3, "r²SCAN-D4": 0.95, "B2GP-PLYP-D3(BJ)": 1.43}, "triplet": {"ωB97M-V": 0.47, "PBE0-D3(BJ)": 0.44, "r²SCAN-D4": 0.88, "B2GP-PLYP-D3(BJ)": 1.29}}, "starts_relaxed": {"by the learned potential": 54, "by DFT": 15}, "in_ωB97X-D3(BJ)": {"parts": [{"part": "Mn", "count": 1, "Hirshfeld_charge_e": 0.13}, {"part": "Cl", "count": 1, "distances_Å": {"Mn–Cl": 2.125}, "Hirshfeld_charge_e": -0.2}, {"part": "CO", "count": 3, "distances_Å": {"Mn–C": 1.811}, "Hirshfeld_charge_e": 0.03}], "angles_degrees": {"C–Mn–C": [90], "C–Mn–Cl": [124, 125]}, "zero_point_energy_eV": 0.732, "harmonic_wavenumbers_cm⁻¹": "35 40 96 97 107 358 389 407 408 485 485 490 636 637 711 2121 2122 2190", "atoms_Å": "Mn 0.000 0.000 0.000; Cl 0.961 -1.601 -1.013; C 0.508 1.737 -0.069; O 0.845 2.822 -0.126; C -0.171 0.107 1.799; O -0.266 0.154 2.931; C -1.733 0.484 -0.209; O -2.824 0.770 -0.356"}}, {"species": "MnCl(CO)3⁺", "spin": "sextet", "⟨S²⟩_in_ωB97M-V": 8.76, "spins_relaxed": ["doublet", "quartet", "sextet"], "starts_relaxed": {"by the learned potential": 28, "by DFT": 16}, "in_ωB97X-D3(BJ)": {"parts": [{"part": "Mn", "count": 1, "Hirshfeld_charge_e": 0.44, "Hirshfeld_spin": 4.54}, {"part": "Cl", "count": 1, "distances_Å": {"Mn–Cl": 2.16}, "Hirshfeld_charge_e": -0.21, "Hirshfeld_spin": 0.22}, {"part": "CO", "count": 3, "distances_Å": {"Mn–C": 2.297}, "Hirshfeld_charge_e": 0.26, "Hirshfeld_spin": 0.08}], "angles_degrees": {"C–Mn–C": [108, 109], "C–Mn–Cl": [110, 111]}, "zero_point_energy_eV": 0.606, "harmonic_wavenumbers_cm⁻¹": "33 35 39 45 48 185 217 221 222 242 243 251 251 260 447 2343 2343 2345", "atoms_Å": "Mn 0.000 0.000 0.000; Cl 1.053 -1.558 -1.063; C 1.010 2.031 -0.362; O 1.579 2.958 -0.605; C -0.001 -0.421 2.259; O 0.058 -0.721 3.331; C -2.179 0.137 -0.717; O -3.211 0.116 -1.137"}}, {"species": "MnCl(CO)3⁻", "spin": "doublet", "⟨S²⟩_in_ωB97M-V": 0.78, "spins_relaxed": ["doublet", "quartet"], "electronic_energies_of_other_low_spins_over_this_one_eV": {"quartet": {"ωB97M-V": 0.28, "PBE0-D3(BJ)": 0.36, "r²SCAN-D4": 0.65, "B2GP-PLYP-D3(BJ)": 1.07}}, "starts_relaxed": {"by the learned potential": 40, "by DFT": 17}, "in_ωB97X-D3(BJ)": {"parts": [{"part": "Mn", "count": 1, "Hirshfeld_charge_e": -0.04, "Hirshfeld_spin": 0.89}, {"part": "Cl", "count": 1, "distances_Å": {"Mn–Cl": 2.243}, "Hirshfeld_charge_e": -0.39, "Hirshfeld_spin": 0.06}, {"part": "CO", "count": 1, "distances_Å": {"Mn–C": 1.769}, "Hirshfeld_charge_e": -0.19, "Hirshfeld_spin": -0.03}, {"part": "CO", "count": 2, "distances_Å": {"Mn–C": 1.798}, "Hirshfeld_charge_e": -0.19, "Hirshfeld_spin": 0.04}], "angles_degrees": {"C–Mn–C": [89, 100], "C–Mn–Cl": [117, 136]}, "zero_point_energy_eV": 0.693, "harmonic_wavenumbers_cm⁻¹": "56 76 80 89 97 307 357 377 426 454 502 535 589 602 690 1943 1945 2053", "atoms_Å": "Mn 0.000 0.000 0.000; Cl 0.906 -1.836 -0.915; C 0.340 1.736 -0.026; O 0.575 2.872 -0.050; C -0.082 0.069 1.795; O -0.239 0.157 2.939; C -1.717 0.355 -0.397; O -2.838 0.609 -0.543"}}], "notes_on_the_results": {"doubts": ["ωB97M-V is 0.74 eV from CCSD(T) for e⁻ + MnCl(CO)3 → Mn(CO)3⁺ + Cl⁻ + e⁻ (and over 0.35 eV for the adiabatic ionisation energy and 7 more thresholds), so the main value is unsure.", "CCSD(T) is unsure, since its triples move it by 1.62 eV for e⁻ + MnCl(CO)3 → MnCl(CO)2⁺ + CO + 2 e⁻ (and over 0.6 eV for the adiabatic ionisation energy and 8 more thresholds).", "The double hybrid lies 1.20 eV outside the other functionals' range for e⁻ + MnCl(CO)3 → Mn(CO)3⁻ + Cl (and over 0.6 eV for the anion's vertical detachment energy, the vertical ionisation energy and 3 more thresholds). Either side may be wrong, as where one determinant describes a species badly.", "In the reference determinant of CCSD(T), MnCl(CO)3⁻ is a mixture of spins (⟨S²⟩ is 1.19, against 0.75 for a pure doublet), which makes CCSD(T) and B2GP-PLYP-D3(BJ) less sure.", "In the reference determinant of CCSD(T), Mn(CO)3 is a mixture of spins (⟨S²⟩ is 4.18, against 3.75 for a pure quartet), which makes CCSD(T) and B2GP-PLYP-D3(BJ) less sure.", "The quintet of Mn(CO)3⁻ lies too close to its triplet to be sure of its spin.", "The methods disagree on the spin of Mn(CO)3⁻: the singlet is lower in B2GP-PLYP-D3(BJ), by up to 0.24 eV. The relaxed Mn(CO)3⁻ is taken as the triplet in every method.", "In ωB97M-V, Mn(CO)3⁻ is a mixture of spins (⟨S²⟩ is 2.85, against 2.00 for a pure triplet), and no energy is corrected for that.", "In the reference determinant of B2GP-PLYP-D3(BJ), MnCl(CO)2 is a mixture of spins (⟨S²⟩ is 6.59, against 6.00 for a pure quintet), which makes B2GP-PLYP-D3(BJ) less sure.", "The methods disagree on the spin of MnCl(CO)2⁻: the doublet is lower in r²SCAN-D4 and B2GP-PLYP-D3(BJ), by up to 0.12 eV. The relaxed MnCl(CO)2⁻ is taken as the quartet in every method.", "In ωB97M-V, MnCl(CO)2⁻ is a mixture of spins (⟨S²⟩ is 4.49, against 3.75 for a pure quartet), and no energy is corrected for that.", "In the reference determinant of CCSD(T), MnCl(CO)3⁻ at the neutral's structure is a mixture of spins (⟨S²⟩ is 1.13, against 0.75 for a pure doublet), which makes CCSD(T) and B2GP-PLYP-D3(BJ) less sure."]}, "run_times": ["search over shapes, conformers and spins, with the learned potential OrbMol-v2, 2 runs (6 to 8 atoms): 20 to 46 s each on 4 vCPUs (AMD EPYC).", "ωB97X-D3(BJ) relaxations of a neutral species, with its vibrations, and its single points in four functionals and with spin–orbit coupling, and its ions at that structure, its Hartree–Fock orbitals and its dipole in small fields, in PySCF, 2 runs (7 to 8 atoms): 1,065 to 2,452 s each on 8 vCPUs (AMD EPYC).", "CCSD(T) in a quadruple-zeta basis, in PySCF, 6 runs (8 atoms): 731 to 10,871 s each on 32 vCPUs (AMD EPYC, Intel Xeon).", "search over the ions' shapes, conformers and spins, with the learned potential OrbMol-v2, 3 runs (6 to 8 atoms): 29 to 45 s each on 4 vCPUs (AMD EPYC).", "ωB97X-D3(BJ) relaxations of a cation, with its vibrations, and its single points in four functionals and with spin–orbit coupling, in PySCF, 2 runs (7 to 8 atoms): 1,126 to 1,557 s each on 8 vCPUs (AMD EPYC).", "ωB97X-D3(BJ) relaxations of an anion, with its vibrations, and its single points in four functionals and with spin–orbit coupling, in PySCF, 2 runs (7 to 8 atoms): 2,349 to 3,615 s each on 8 vCPUs (AMD EPYC).", "CCSD(T) in a quadruple-zeta basis, in PySCF, 12 runs (6 to 7 atoms): 1,070 to 3,728 s each on 16 vCPUs (AMD EPYC, Intel Xeon).", "ωB97X-D3(BJ) relaxations of a neutral species, with its vibrations, and its single points in four functionals and with spin–orbit coupling, and its ions at that structure, its Hartree–Fock orbitals and its dipole in small fields, in PySCF, 3 runs (1 to 6 atoms): 20 to 2,918 s each on 4 vCPUs (AMD EPYC).", "CCSD(T) in a quadruple-zeta basis, in PySCF, 5 runs (1 to 2 atoms): 6 to 11 s each on 4 vCPUs (AMD EPYC).", "ωB97X-D3(BJ) relaxations of a cation, with its vibrations, and its single points in four functionals and with spin–orbit coupling, in PySCF, 3 runs (1 to 6 atoms): 14 to 1,131 s each on 4 vCPUs (AMD EPYC).", "ωB97X-D3(BJ) relaxations of an anion, with its vibrations, and its single points in four functionals and with spin–orbit coupling, in PySCF, 2 runs (1 to 6 atoms): 13 to 2,540 s each on 4 vCPUs (AMD EPYC).", "ωB97X-D3(BJ) relaxations of an anion, in PySCF (2 atoms): 14 s on 4 vCPUs (AMD EPYC).", "a repeat of a neutral's Hartree–Fock orbitals, in PySCF (8 atoms): 30 s on 16 vCPUs (Intel Xeon)."]}